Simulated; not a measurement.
{"formula": "Mg3Pd3Sn", "space_group": "Cmmm", "property": "optical response and colour of a metal", "method": {"name": "r²SCAN", "program": "dft", "known_error": "In our tests on 21 metals, its reflectance near 633 nm missed the measured one by 4 percentage points in the median, but by 19 to 28 in copper, TiN and AuAl₂, and in an earlier test by 38 in VN."}, "notes": ["The spectrum is that of independent particles, without local fields or spin–orbit coupling. The free electrons' damping isn't calculated, but taken as 0.1 eV. The transitions between bands are smeared by 0.1 eV, and their lifetimes, which would smooth peaks and dips, are left out.", "A reflectance is a flat surface's at normal incidence, and the colour is that of its mirror reflection in daylight. They and ε are means over polarisations. The film is free-standing and has that mean ε, and the sunlight is AM1.5G. The sphere is far smaller than the wavelength, and a value for a range is a mean over photon energy. The dip is the lowest clear local minimum from 390 to 750 nm, and its place is only rough.", "The lowest plasmon is taken as the first energy at which ε₁ rises through zero with an ε₂ under 2, or under 5 if that zero is sharp. The strongest peak of energy loss can lie far higher. Over 8 eV ε₁ often grazes zero, so the plasmon can be many eV wide, and another zero could have counted. Its energy hasn't been tested against measurement."], "values": {"unscreened_plasma_energy_of_free_electrons_eV": 5.02, "least_unscreened_plasma_energy_over_polarisations_eV": 3.96, "polarisation_of_plasmon_and_onset": "along b", "lowest_plasmon_eV": 12.02, "interband_onset_eV": null, "reflectance_percent": {"450 nm": 37, "550 nm": 60, "633 nm": 71, "650 nm": 72}, "permittivity_at_633_nm": {"ε1": -10, "ε2": 8.2}, "dip_in_reflectance": {"wavelength_nm": 440, "reflectance_percent": 37}, "interband_ε2": {"0.5 eV": 85, "0.75 eV": 42, "1 eV": 28, "1.25 eV": 21, "1.5 eV": 14, "2 eV": 7.5, "3 eV": 7.9, "5 eV": 5.2}, "plasmonic_quality_−ε1/ε2_at_633_nm": 1.2, "colour_CIELAB": {"L*": 82, "a*": 4, "b*": 22, "C*": 22}, "sunlight_absorbed_by_an_opaque_piece_percent": 31, "daylight_through_a_10_nm_film_percent": 49, "width_of_hyperbolic_range_eV": 0.0, "absorption_of_a_small_sphere_in_water_um2_per_um3": {"400 to 700 nm": 31, "700 to 1350 nm": 4.0}, "mean_interband_ε2_from_800_to_2500_nm": 33}, "structure": {"cell": {"a": 9.116, "b": 9.099, "c": 6.12}, "sites": [["Mg", "4g", 0.248, 0, 0], ["Mg", "4i", 0, 0.2421, 0], ["Mg", "4j", 0, 0.2595, 0.5], ["Pd", "4k", 0, 0, 0.2628], ["Pd", "8m", 0.25, 0.25, 0.2456], ["Sn", "4h", 0.2622, 0, 0.5]], "relaxed_in": "r²SCAN", "starting_structure": "a calculated one from the Alexandria database"}, "ground_state": {"method": "r²SCAN", "program": "dft", "energy_above_hull_meV_per_atom": 49, "magnetic_order": "none"}, "notes_on_the_results": {"notes": ["The free electrons' plasma energy is 5.02 eV (5.2 along a, 5.7 along b and 4.0 along c). The plasmon is given for light polarised along b, where the crystal conducts best. That polarisation's ε₁ first rises through zero at 2.81 eV, but with an ε₂ of 7.2 that is too damped to count as a plasmon. The lowest zero that is sharp, or has little loss, is the plasmon at 12.02 eV.", "Up to 8 eV, the mean ε₂ of the transitions between bands has a local peak of 8.2 at 3.2 eV. For light polarised along b, the ε₂ of the transitions between bands is already over 1 at 0.3 eV, the lowest energy that is looked at, so no onset is given. A clear window, in which it stays under 1 just above the plasmon, is looked for only where the plasmon lies under 5 eV.", "At 633 nm, depending on the polarisation, it reflects 67% along a, 75% along b and 70% along c, a contrast of 8 points.", "Between 0.5 and 5 eV, a small sphere of it in water absorbs with its most prominent peak at 2.49 eV, where its cross-section for each volume is 42 μm² per μm³ and ε is −2.7 + 5.7i for the polarisation that absorbs most. By 5 eV that cross-section has risen further, to 96. The sphere's plasmon needs ε₁ near −3.5 and a small ε₂.", "From 2.68 eV to 3.36 eV, ε₁ is negative for one polarisation and positive for another. But to count as hyperbolic it has to be larger in size than ε₂ in both, and no such range is 0.05 eV wide. Within that stretch it comes nearest at 2.87 eV, where ε is 1.7 + 6.8i along a, 0.14 + 7.8i along b and −1.8 + 7.5i along c."]}, "run_times": {"this_property": ["r²SCAN single point with independent-particle optics (14 atoms, 250 k-points, 205 bands, k·p interpolation between the k-points): 5.3 min on 4 vCPUs (Intel Xeon)."]}}